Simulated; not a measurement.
{"formula": "Ta2Si", "space_group": "I4/mcm", "property": "relaxed structure and formation energy", "method": {"name": "r²SCAN", "program": "our DFT code", "known_error": "On alloys and other crystals with few anions or none in our tests, it missed measured formation enthalpies by 0.05 eV per atom and volumes by 1.5% on average."}, "notes": ["A learned potential took the relaxation's first steps, and DFT finished it. No distortion of lower symmetry was looked for, except any that an order of spins or orbitals brings, so the crystal may be unstable against one.", "The values with spin–orbit coupling rest on a further run, with no atom moved. All the others leave it out. In our tests on six compounds, our DFT code and VASP differed by 0.01 eV per atom on average in the coupling's effect on the formation energy.", "The hull is built from a list of measured and predicted phases of these elements, in the same method. Most of those were relaxed by a learned potential and then loosely by DFT, which in a few left the potential's cell as it was.", "In our tests the cohesive energies of 22 transition metals missed by 0.4 eV per atom on average, and a compound carries its elements' errors in proportion.", "The states at the Fermi level are averaged over about 0.1 eV.", "The formation energy is relative to bcc Ta and diamond Si.", "Our list of phases has no other structure of this formula, so none was compared."], "structure": {"cell": {"a": 6.169, "c": 5.048}, "sites": [["Ta", "8h", 0.1636, 0.6636, 0], ["Si", "4a", 0, 0, 0.25]], "relaxed_in": "r²SCAN", "before_relaxation": {"source": "a calculated one from the Materials Project", "space_group": "I4/mcm", "cell": {"a": 6.176, "c": 5.047}, "sites": [["Ta", "8h", 0.1636, 0.6636, 0], ["Si", "4a", 0, 0, 0.25]]}}, "values": {"formation_energy_eV_per_atom": -0.611, "energy_above_hull_meV_per_atom": 0, "cohesive_energy_eV_per_atom": 7.47, "band_gap_eV": 0.0, "states_at_fermi_level_per_eV_per_atom": 0.47, "unenhanced_sommerfeld_coefficient_mJ_per_K2_per_mol_of_atoms": 1.12, "density_g_per_cm3": 13.49, "volume_Å3_per_atom": 16.01, "magnetic_order": "none", "formation_energy_with_spin_orbit_eV_per_atom": -0.632, "band_gap_with_spin_orbit_eV": 0.0, "states_at_fermi_level_with_spin_orbit_per_eV_per_atom": 0.37, "dimensions_of_bonding": 3, "is_polar": false, "nearest_neighbours_Å": {"Si–Si": 2.52, "Ta–Si": 2.63}, "neighbours": {"Ta": "4 Si at 2.63 Å and 11 Ta at 2.85 to 3.26 Å", "Si": "2 Si at 2.52 Å and 8 Ta at 2.63 Å"}, "lowest_mixture_of_other_formulas": [{"formula": "Ta5Si3", "space_group": "I4/mcm", "share_of_atoms": 0.667, "formation_energy_eV_per_atom": -0.669, "structure_is_from": "the Materials Project"}, {"formula": "Ta3Si", "space_group": "P4_2/n", "share_of_atoms": 0.333, "formation_energy_eV_per_atom": -0.482, "structure_is_from": "the Materials Project"}], "energy_above_that_mixture_meV_per_atom": -4}, "measured": ["Measured: band gap 0 eV (metallic, no gap).", "Measured: density 13.54 g/cm³ (tetragonal, theoretical density).", "Measured: density 13.554 g/cm³ (X-ray).", "Measured: density 13.54 g/cm³ (X-ray).", "Measured: formation enthalpy -126.4 kJ/mol (tetragonal).", "Measured: formation enthalpy -29.3 kcal/mol, or -0.424 eV/atom (298 K).", "Measured: formation enthalpy -30.7 kcal/mol (tetragonal)."], "notes_on_the_results": {"notes": ["The relaxed crystal is itself among the listed phases, one from the Materials Project, and the Materials Project or the COD lists a sample in its space group.", "No lower state came from starting with parallel spins."]}, "run_times": {"relaxation_and_ground_state": ["Our DFT code, r²SCAN single point, 5 runs (6 atoms): from 3 s (7×7×7 k-mesh, light settings) to 14 s (7×7×7 k-mesh, spin-polarised, light settings) on 4 vCPUs (AMD EPYC), summing to 34 s.", "Our DFT code, r²SCAN relaxation (6 atoms, 360 k-points, 6 steps): 22 s on 4 vCPUs (AMD EPYC).", "Our DFT code, r²SCAN single point with band energies (6 atoms, 8×8×8 k-mesh, bands at 216 k-points): 7 s on 4 vCPUs (AMD EPYC).", "Our DFT code, r²SCAN single point with density of states (6 atoms, 192 k-points, 1,536-point k-mesh for the density of states): 6 s on 4 vCPUs (AMD EPYC).", "Our DFT code, r²SCAN+SOC single point with density of states (6 atoms, 192 k-points, 1,536-point k-mesh for the density of states): 13 s on 16 vCPUs (AMD EPYC).", "Together these used 8.1 vCPU-minutes."]}}